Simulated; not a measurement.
{"formula": "FeAu2", "space_group": "C2/m", "property": "magnetocrystalline anisotropy and orbital moments", "method": {"name": "r²SCAN with spin–orbit coupling, in the projected form, by second variation, summed by tetrahedra", "program": "dft", "known_error": "On 20 ferromagnetic metals in our tests, given their measured structures and orders, it had the measured easy direction for 16 and the anisotropy constant within a factor of two for 10, but another order can reverse its sign. r²SCAN has no unique form for spins that can tilt. On 60 random magnets with small cells, in the DFT code but with smearing, older PAW data and coarser k-meshes, the spin–orbit part in its multicollinear form, which we trust less, differed from the projected form's by a median of 21%, and had the other sign for 6. In the projected form, second variation came within 10% of self-consistent runs for 56 of the 58 of those that had both."}, "notes": ["With so heavy an element, second variation can be a third off a self-consistent result.", "The anisotropy is for 0 K, and includes the dipolar energy. We haven't tested the orbital moments against measurements.", "An element's sites are numbered as they come in the structure.", "The remaining notes are on the crystal's structure and ground state.", "r²SCAN puts the magnetic metals Cr, Fe and Co too low in energy beside many of their compounds, so one that has been made can seem unstable, most of all where that element is among its competing phases.", "r²SCAN can give a metal moments that are too large, or that the real one lacks, and can choose the wrong order."], "caution": "The crystal's structure or ground state is in some doubt; see the notes after the results.", "values": {"anisotropy_constant_MJ_per_m3": 1.49, "anisotropy_energy_meV_per_magnetic_atom": 0.44, "easy_axis": "[0.98 0 1]", "hard_axis": "b", "direction_is_clear_of_the_k_point_error": true, "orbital_moments_μB": {"spins along [0.98 0 1]": {"Fe": 0.044, "Au1": 0.01, "Au2": 0.022}, "spins along [−0.47 0 1]": {"Fe": 0.009, "Au1": 0.017, "Au2": 0.028}}}, "structure": {"cell": {"a": 9.449, "b": 2.955, "c": 7.405, "beta": 112.45}, "sites": [["Fe", "4i", 0.1857, 0, 0.0789], ["Au", "4i", 0.1663, 0, 0.5951], ["Au", "4i", 0.4947, 0, 0.7807]], "relaxed_in": "r²SCAN", "starting_structure": "a calculated one from the Alexandria database"}, "ground_state": {"method": "r²SCAN", "program": "dft", "energy_above_hull_meV_per_atom": 50, "magnetic_order": "antiferromagnetic", "kind_of_order_is_decided_in_this_method": false}, "notes_on_the_results": {"notes": ["In the calculated order, spins are parallel out to 5.91 Å, and opposed in all of the Fe–Fe pairs at 6.06 Å and in none at 6.48 Å. The real crystal's pattern can be another.", "Spin–orbit coupling is added to the collinear state by second variation. In r²SCAN the spin moments within atomic spheres are Fe ±3.14, Au2 ±0.05 μB.", "The easiest direction is [0.98 0 1]. Spins along [−0.47 0 1] cost 0.44 meV per magnetic atom more, and along b, the hardest, 0.54. The barrier between the first two is K = 1.49 MJ/m³, to within about 0.05 from the k-points and how they are summed.", "In meV per magnetic atom, the energy along [−0.47 0 1] less that along [0.98 0 1] is made of +0.49 from spin–orbit coupling in second variation with smearing, +0.00 from removing the smearing and −0.05 from the dipolar fields between the atoms (without a sample's shape). Half the change in each element's spin–orbit energy is Fe +0.40, Au +0.16. That splits what two elements cause together equally between them, and would add up to the first part if second order were exact.", "Orbital moments are means over a site's atoms, projected on orthogonalised (Löwdin) atomic orbitals, in second variation, and positive where parallel to the atom's spin.", "The dipolar part is summed over the spin density of the run without spin–orbit coupling. It leaves out each atom's field on itself, taking an atom to be all the points that lie nearest to it. With touching spheres as the atoms, it would be −0.04 meV per magnetic atom, in place of −0.05.", "In its projected form, r²SCAN sees the spin density only along the direction that is being tested, so a tilt of the spins away from that direction has no exchange field.", "The finest k-mesh has 6,075 points. The directions' energies are summed on it by tetrahedra, which have no smearing but converge more slowly with the k-mesh. The density, the spin and orbital moments and the elements' shares have a Gaussian smearing of 0.1 eV. The PAW data and the cutoff, of 561 eV, are the defaults of the DFT code.", "The remaining notes are on the crystal's structure and ground state.", "The magnetic order is undecided, since the lowest states are too close to rank with confidence."]}, "run_times": {"this_property": ["r²SCAN single point (12 atoms, 225 k-points, spin-polarised): 25 s on 8 vCPUs (Intel Xeon).", "NumPy and SciPy, dipolar sum over the spin density: 4 s on 8 vCPUs (Intel Xeon).", "r²SCAN single point with force-theorem magnetic anisotropy, continued from the converged state, 2 runs (12 atoms, 225 k-points, spin-polarised): 7.6 min (1,800-point k-mesh for the non-self-consistent bands) and 20 min (6,075-point k-mesh for the non-self-consistent bands) on 8 vCPUs (Intel Xeon).", "Together these used 3.7 vCPU-hours."]}}